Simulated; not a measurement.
{"formula": "Ca2Ag2Au", "space_group": "C2/m", "property": "Bader charges", "method": {"name": "r²SCAN, with Bader's analysis of the density", "program": "our DFT code", "known_error": "In our tests on over 100 crystals, our DFT code's and VASP's mean charges of an element differed by 0.01 e in the median, and by about 0.3 e at most, in perchlorates, where our DFT code's match a calculation with all the electrons."}, "notes": ["Sites are numbered by element in the order of the structure's list, and are given only where an element's atoms differ by 0.05 e or more.", "A Bader charge is not an oxidation state: in a salt it's usually smaller, and in an alloy it also counts how the atoms share the space.", "Our own script averages the atoms' charges, and gives any maximum of the density on a bond between two like atoms of a non-metal or metalloid to those atoms.", "Electrons between the atoms, as in an electride, count as an atom's unless the density has a maximum there.", "The values leave out spin–orbit coupling."], "values": {"mean_charges_e": {"Ca": 1.4, "Ag": -0.81, "Au": -1.16}, "charges_of_unlike_sites_e": {"Ag1": -0.48, "Ag2": -1.15}, "mean_basin_volumes_Å3": {"Ca": 15.1, "Ag": 30.4, "Au": 30.6}}, "structure": {"cell": {"a": 10.727, "b": 4.2, "c": 11.587, "beta": 111.38}, "sites": [["Ca", "4i", -0.0003, 0, 0.3334], ["Ca", "4i", 0.1879, 0, 0.1165], ["Ag", "4i", 0.3552, 0, 0.4569], ["Ag", "4i", 0.4683, 0, 0.1066], ["Au", "4i", 0.2968, 0, 0.6836]], "relaxed_in": "r²SCAN", "starting_structure": "a calculated one from the Alexandria database"}, "ground_state": {"method": "r²SCAN", "program": "our DFT code", "energy_above_hull_meV_per_atom": 46, "magnetic_order": "none"}, "run_times": {"this_property": ["Our DFT code, r²SCAN single point with Bader charges (10 atoms, 400 k-points): 18 s on 16 vCPUs (AMD EPYC)."]}}